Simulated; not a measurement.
{"formula": "TaWSe4", "space_group": "P-6m2", "property": "Bader charges", "method": {"name": "r²SCAN+rVV10, with Bader's analysis of the density", "program": "our DFT code", "known_error": "In our tests on over 100 crystals, our DFT code's and VASP's mean charges of an element differed by 0.01 e in the median, and by about 0.3 e at most, in perchlorates, where our DFT code's match a calculation with all the electrons."}, "notes": ["Sites are numbered by element in the order of the structure's list, and are given only where an element's atoms differ by 0.05 e or more.", "A Bader charge is not an oxidation state: in a salt it's usually smaller, and in an alloy it also counts how the atoms share the space.", "Our own script averages the atoms' charges, and gives any maximum of the density on a bond between two like atoms of a non-metal or metalloid to those atoms.", "Electrons between the atoms, as in an electride, count as an atom's unless the density has a maximum there.", "The values leave out spin–orbit coupling.", "The remaining notes are on the crystal's structure and ground state.", "The magnetic orders were compared without spin–orbit coupling, which is strong on Ta, and can change which is lowest."], "caution": "The crystal's structure or ground state is in some doubt; see the notes after the results.", "structure": {"cell": {"a": 3.381, "c": 13.038}, "sites": [["Ta", "1a", 0, 0, 0], ["W", "1b", 0, 0, 0.5], ["Se", "2h", "1/3", "2/3", 0.1295], ["Se", "2i", "2/3", "1/3", 0.3746]], "relaxed_in": "r²SCAN+rVV10", "starting_structure": "a calculated one from the Materials Project"}, "values": {"mean_charges_e": {"Ta": 1.61, "W": 1.2, "Se": -0.7}, "charges_of_unlike_sites_e": {"Se1": -0.82, "Se2": -0.59}, "mean_basin_volumes_Å3": {"Ta": 13.6, "W": 14.7, "Se": 25.2}}, "ground_state": {"method": "r²SCAN+rVV10", "program": "our DFT code", "energy_above_hull_meV_per_atom": 19, "magnetic_order": "ferromagnetic", "kind_of_order_is_decided_in_this_method": false}, "notes_on_the_results": {"notes": ["The remaining notes are on the crystal's structure and ground state.", "The crystal lies 19 meV per atom above another structure of this formula, one from our own calculations in space group Pm.", "The magnetic order is undecided, since the lowest states are too close to rank with confidence. DFT often gives a metal weak moments that the real one lacks, so this one's may not be real.", "Spin–orbit coupling takes the ground state's density of states at the Fermi level from 0.26 to 0.32 per eV per atom."]}, "run_times": {"this_property": ["Our DFT code, r²SCAN+rVV10 single point with Bader charges (6 atoms, 900 k-points, spin-polarised): 1.7 min on 4 vCPUs (AMD EPYC)."]}}